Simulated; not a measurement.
{"formula": "YPtAgAu", "space_group": "F-43m", "property": "plasma frequency and Fermi velocity", "method": {"name": "r²SCAN", "program": "The DFT code and BoltzTraP2 26.3.1", "known_error": "In our tests on 28 metals, its plasma frequencies missed the measured ones by 13% in the median and were mostly too high, most of all in the magnets Fe and FeSn, at 1.7 and 2.6 times the measured."}, "notes": ["BoltzTraP2 interpolated the bands from 104 irreducible k-points. The sums over the Fermi surface are at 300 K, without spin–orbit coupling. The plasma frequency is Drude's, unscreened. All electrons are taken to have one mean free path λ, which isn't calculated. Correlations that make electrons heavier are left out."], "structure": {"cell": {"a": 6.777}, "sites": [["Y", "4a", 0, 0, 0], ["Pt", "4c", 0.25, 0.25, 0.25], ["Ag", "4b", 0.5, 0.5, 0.5], ["Au", "4d", 0.75, 0.75, 0.75]], "relaxed_in": "r²SCAN", "starting_structure": "a calculated one from the Alexandria database"}, "values": {"plasma_frequency_eV": 5.9, "rms_fermi_velocity_1e5_m_per_s": 8.86, "resistivity_times_mean_free_path_1e-16_ohm_m2": 12.7}, "ground_state": {"method": "r²SCAN", "program": "dft", "energy_above_hull_meV_per_atom": 114, "magnetic_order": "none"}, "notes_on_the_results": {"notes": ["On their own k-mesh, these sums have 0.33 states per eV and atom at the Fermi level."]}, "run_times": {"this_property": ["r²SCAN single point with band energies, 3 runs (4 atoms, 8×8×8 k-mesh): from 12 s (bands at 45 k-points) to 17 s (bands at 104 k-points) on 4 vCPUs, summing to 45 s.", "BoltzTraP2, band interpolation and Boltzmann transport, 2 runs (4 atoms, 4 bands): 10 s (45 irreducible k-points) and 10 s (104 irreducible k-points) on 4 vCPUs (AMD EPYC).", "Together these used 4.3 vCPU-minutes."]}}